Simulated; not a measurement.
{"material": "amorphous SiO₂/largely crystalline HfO₂ with an oxide layer of 75% Ge and 25% Zr", "family": "dipole layers between amorphous silica and largely crystalline hafnia", "design": {"dopant": "Zr", "codopant": "Ge", "share": 75}, "added_cations_1e14_per_cm2": {"Ge": 5.44, "Zr": 1.81}, "method": "Learned potentials made this structure. NEP89 quenched the two films, and PET-MAD relaxed them, and then, with every mass set to 25 u, melted the middle of the stack at 5000 K, held it at 3200 K for 4.5 ps, cooled it to 1400 K in 9 ps and then to 100 K, and relaxed it. r²SCAN at 500 eV (PAW, Γ point, dipole correction) then relaxed it for up to 12 steps, towards 0.12 eV/Å. Atoms tagged 0 stayed where the potentials put them, and those tagged 2 moved as one body. The undoped stacks' and crystalline oxides' values were calculated beforehand in the DFT code, with the same PAW files. A threshold shift is the vacuum step of a blank, which is the same stack with a layer of HfO₂, less this stack's.", "check_against_measurements": "This method missed its check: for six elements, differences between mean shifts were 0.32 V off, where 0.25 was allowed and predicting no change gives 0.44. That supports a large change's direction, and not its size. The other quantities are unchecked. No measured shift was compared for Ge. No measured shift was compared for Zr.", "limits": "There is no silicon channel, gate metal or fixed charge, and the layer was put at the interface by hand. The potentials have no explicit long-range electrostatics. PET-MAD's energies favour large dipoles more than r²SCAN's do, so it probably exaggerates differences between layers. The slab's free faces can set its gap. The melt's height is fixed by an assumed volume for each oxide, which the added thickness mostly repeats.", "note": "This is one small glass. Its step scatters from glass to glass by 0.6 to 1.2 V, depending on the layer, so only the mean of many is a prediction. A state's shares are as the DFT code divides it among the atoms, and another division would give other shares.", "zero_of_the_shifts": "The blank only adds HfO₂ to HfO₂, which should shift nothing, yet its vacuum step lies 0.26 ± 0.05 V from that of the stack with no layer, for an unknown cause. So the zero of these shifts is unsure by about that much, and those from the blank were mostly more negative than the measured ones. This layer's mean shift is negative from the blank and positive from the stack with no layer, so the calculation doesn't show which way it moves a threshold.", "threshold_shift_of_all_cells_V": {"mean": -0.076, "standard_error": 0.07, "cells": 124, "mean_from_the_stack_with_no_layer": 0.179}, "r2SCAN": {"vacuum_step_hafnia_less_silica_eV": -1.698, "slab_gap_eV": 3.863, "highest_filled_state_shares": {"O": 0.95, "Si": 0.01, "Hf": 0.03, "Ge": 0.01, "Zr": 0.0}, "lowest_empty_state_shares": {"O": 0.57, "Si": 0.04, "Hf": 0.1, "Ge": 0.28, "Zr": 0.01}, "threshold_shift_V": -0.092, "largest_force_left_eV_per_angstrom": 0.551, "dopants": {"Ge": {"effective_coordination_number": 4.13, "oxygen_bond_angstrom": 1.768, "share_of_its_oxygens_on_Si": 0.43, "share_of_its_oxygens_on_Hf": 0.38}, "Zr": {"effective_coordination_number": 5.27, "oxygen_bond_angstrom": 2.094, "share_of_its_oxygens_on_Si": 0.58, "share_of_its_oxygens_on_Hf": 0.42}}, "Si_O_Si_bridges": 42, "oxygens_on_one_Si": 13, "O_O_bonds": 0}, "structure_from_the_learned_potentials": {"cell_angstrom": [10.5, 10.5, 29.0], "elements": "O O Si O Si O Si O O O O Si O Si O O Si O O O O O O Si O O O O Si O O O Si Si Si O O Si O O Si O Si O O Si Si O O Si O Si Si O Si Si O O O O O O O O O O O Si O O Si Si Hf O O Hf O Hf Hf O O O O O O Hf O Hf O O O O O Hf Hf O Hf Hf O O Hf Hf O O Hf Hf Hf O O Hf O Hf O O O O O O Hf Hf O O O Hf O Hf O O O O O O O O O O O O Hf O O O Hf Hf O O O O O Ge O O Zr Ge O O Ge Ge Ge O O Ge O O O O Zr O", "tags": "111000110001001010101111110011110111101001001100010100001011100110110101222222112212222211212222122111211211212111222212121211211121111121121121111111111111111111111111", "positions_angstrom": [[9.693, 3.559, 11.642], [3.892, 5.457, 9.764], [0.983, 6.042, 10.581], [10.055, 2.446, 8.944], [4.059, 4.326, 5.994], [10.076, 6.903, 7.786], [5.084, 6.187, 10.588], [7.804, 1.573, 12.787], [9.13, 8.247, 5.907], [6.52, 6.773, 7.749], [8.006, 0.011, 5.839], [4.863, 0.49, 11.52], [5.602, 4.932, 5.928], [1.937, 6.441, 5.686], [1.506, 7.287, 9.673], [5.473, 0.71, 6.577], [6.795, 3.971, 15.51], [7.048, 4.171, 7.981], [7.792, 6.4, 12.078], [9.766, 10.467, 7.692], [8.803, 0.62, 10.259], [5.585, 7.59, 9.923], [4.007, 0.543, 10.157], [2.803, 1.371, 9.46], [5.219, 3.215, 9.183], [10.081, 6.612, 11.09], [3.003, 5.303, 5.148], [2.064, 6.485, 7.311], [7.6, 1.17, 11.212], [8.431, 4.504, 9.822], [0.628, 4.718, 9.709], [7.187, 4.378, 13.98], [3.913, 1.186, 6.421], [8.695, 7.428, 11.234], [6.747, 3.821, 9.516], [6.388, 0.119, 11.09], [1.338, 9.333, 12.083], [9.46, 9.825, 6.202], [6.243, 5.001, 10.631], [7.665, 1.368, 8.034], [1.809, 9.397, 5.944], [8.105, 7.908, 9.785], [6.841, 5.403, 6.926], [6.835, 9.361, 7.953], [9.121, 8.674, 12.202], [3.259, 5.522, 12.77], [6.793, 7.977, 8.808], [0.389, 10.054, 5.418], [3.007, 0.001, 5.711], [3.572, 2.33, 13.088], [3.948, 2.685, 5.702], [3.834, 4.02, 8.995], [1.074, 7.456, 8.147], [0.328, 6.162, 5.381], [9.141, 1.09, 8.708], [9.542, 6.713, 6.259], [2.312, 1.582, 12.404], [3.537, 4.511, 7.475], [2.751, 2.994, 9.662], [7.178, 2.668, 10.67], [1.983, 5.708, 11.788], [3.166, 1.264, 7.866], [1.465, 8.93, 7.506], [3.441, 3.939, 13.104], [4.23, 10.047, 12.637], [2.218, 7.992, 5.182], [10.441, 0.863, 12.743], [9.863, 3.734, 10.006], [8.254, 5.712, 6.146], [1.443, 0.733, 10.194], [6.946, 0.243, 7.083], [1.269, 0.468, 11.83], [9.866, 8.851, 23.414], [2.862, 2.354, 21.846], [8.111, 4.758, 23.841], [8.114, 0.944, 22.326], [9.86, 2.356, 21.843], [4.613, 0.944, 22.329], [3.082, 8.16, 16.321], [8.128, 9.007, 20.125], [2.862, 7.602, 21.829], [1.114, 9.996, 23.846], [0.213, 6.785, 13.673], [8.117, 10.0, 23.847], [9.864, 5.075, 22.027], [6.364, 8.853, 23.418], [6.362, 10.329, 22.037], [1.115, 6.19, 22.309], [2.797, 6.456, 18.4], [8.155, 1.283, 20.205], [4.61, 10.0, 23.852], [1.098, 1.226, 20.186], [9.869, 7.602, 21.827], [2.864, 3.607, 23.427], [6.363, 3.611, 23.422], [8.111, 2.314, 23.798], [2.942, 2.663, 19.578], [9.862, 3.608, 23.425], [9.865, 10.329, 22.031], [8.125, 6.509, 20.249], [4.907, 10.309, 18.251], [1.516, 2.851, 16.493], [4.615, 2.312, 23.803], [4.807, 3.708, 19.324], [6.4, 7.65, 19.718], [1.114, 0.943, 22.325], [9.97, 2.571, 19.634], [1.402, 6.901, 16.353], [1.114, 7.554, 23.785], [9.777, 7.719, 19.751], [1.114, 4.752, 23.843], [1.132, 5.275, 18.479], [4.676, 6.484, 20.128], [6.481, 1.155, 18.245], [6.364, 5.076, 22.021], [8.116, 7.56, 23.78], [6.359, 2.355, 21.842], [2.865, 5.072, 22.029], [2.9, 7.879, 19.785], [8.114, 6.193, 22.307], [1.098, 8.979, 20.071], [4.615, 4.756, 23.843], [9.837, 1.092, 18.295], [2.863, 8.851, 23.417], [1.218, 3.805, 19.943], [8.175, 10.328, 18.656], [1.109, 2.309, 23.8], [6.62, 6.03, 18.322], [9.837, 9.106, 18.2], [4.551, 1.243, 20.036], [6.366, 7.605, 21.828], [8.038, 4.454, 16.5], [0.994, 6.463, 20.151], [0.859, 1.282, 15.554], [0.125, 3.512, 17.746], [3.74, 1.608, 14.557], [4.617, 7.559, 23.78], [8.104, 3.7, 19.232], [6.344, 2.487, 19.734], [2.864, 10.327, 22.033], [2.76, 4.043, 17.774], [6.559, 9.098, 18.153], [4.614, 6.191, 22.308], [1.002, 10.358, 18.631], [4.89, 2.004, 12.187], [4.634, 7.109, 16.765], [2.401, 1.479, 18.015], [5.437, 4.467, 16.266], [4.398, 10.077, 16.399], [4.292, 10.344, 14.466], [1.144, 4.34, 15.236], [3.045, 9.087, 14.621], [4.615, 5.414, 17.822], [10.276, 0.491, 14.463], [8.714, 0.693, 15.209], [2.636, 9.196, 18.058], [0.141, 8.464, 13.087], [8.134, 5.124, 18.114], [7.22, 1.097, 14.403], [9.66, 6.052, 18.272], [6.101, 10.298, 14.405], [1.282, 6.036, 14.84], [4.545, 6.27, 12.118], [6.617, 2.353, 15.433], [0.068, 9.278, 14.628], [4.623, 8.972, 19.768], [7.896, 4.431, 12.097], [2.921, 6.241, 14.189]]}, "structure_after_r2SCAN": {"cell_angstrom": [10.5, 10.5, 29.0], "elements": "O O Si O Si O Si O O O O Si O Si O O Si O O O O O O Si O O O O Si O O O Si Si Si O O Si O O Si O Si O O Si Si O O Si O Si Si O Si Si O O O O O O O O O O O Si O O Si Si Hf O O Hf O Hf Hf O O O O O O Hf O Hf O O O O O Hf Hf O Hf Hf O O Hf Hf O O Hf Hf Hf O O Hf O Hf O O O O O O Hf Hf O O O Hf O Hf O O O O O O O O O O O O Hf O O O Hf Hf O O O O O Ge O O Zr Ge O O Ge Ge Ge O O Ge O O O O Zr O", "tags": "111000110001001010101111110011110111101001001100010100001011100110110101222222112212222211212222122111211211212111222212121211211121111121121121111111111111111111111111", "positions_angstrom": [[9.871, 3.648, 11.561], [3.968, 5.524, 9.741], [0.905, 6.041, 10.555], [10.055, 2.446, 8.944], [4.059, 4.326, 5.994], [10.076, 6.903, 7.786], [5.162, 6.267, 10.549], [8.105, 1.505, 12.753], [9.13, 8.247, 5.907], [6.52, 6.773, 7.749], [8.006, 0.011, 5.839], [4.966, 0.658, 11.499], [5.602, 4.932, 5.928], [1.937, 6.441, 5.686], [1.366, 7.351, 9.718], [5.473, 0.71, 6.577], [7.118, 4.242, 15.254], [7.048, 4.171, 7.981], [7.718, 6.793, 12.038], [9.766, 10.467, 7.692], [8.875, 0.619, 10.252], [5.605, 7.685, 9.902], [4.096, 0.683, 10.149], [2.845, 1.44, 9.459], [5.254, 3.281, 9.271], [9.904, 6.444, 11.078], [3.003, 5.303, 5.148], [2.064, 6.485, 7.311], [7.714, 1.24, 11.209], [8.512, 4.53, 9.742], [0.674, 4.769, 9.592], [7.484, 4.588, 13.715], [3.913, 1.186, 6.421], [8.739, 7.629, 11.166], [6.804, 3.853, 9.537], [6.466, 0.226, 11.09], [1.533, 9.484, 12.112], [9.46, 9.825, 6.202], [6.374, 5.135, 10.595], [7.665, 1.368, 8.034], [1.809, 9.397, 5.944], [8.171, 7.993, 9.693], [6.841, 5.403, 6.926], [6.835, 9.361, 7.953], [9.41, 8.84, 11.993], [3.308, 5.714, 12.649], [6.793, 7.977, 8.808], [0.389, 10.054, 5.418], [3.007, 0.001, 5.711], [3.688, 2.571, 13.007], [3.948, 2.685, 5.702], [3.878, 4.071, 8.999], [1.074, 7.456, 8.147], [0.328, 6.162, 5.381], [9.141, 1.09, 8.708], [9.542, 6.713, 6.259], [2.448, 1.83, 12.301], [3.537, 4.511, 7.475], [2.78, 3.06, 9.645], [7.29, 2.723, 10.665], [1.968, 5.773, 11.733], [3.166, 1.264, 7.866], [1.465, 8.93, 7.506], [3.617, 4.173, 12.998], [4.279, 10.252, 12.617], [2.218, 7.992, 5.182], [10.72, 0.988, 12.984], [9.947, 3.744, 9.934], [8.254, 5.712, 6.146], [1.51, 0.82, 10.241], [6.946, 0.243, 7.083], [1.426, 0.623, 11.893], [10.148, 9.337, 22.983], [3.145, 2.84, 21.414], [8.394, 5.244, 23.41], [8.397, 1.429, 21.895], [10.143, 2.842, 21.412], [4.896, 1.429, 21.898], [3.095, 8.158, 15.959], [8.411, 9.46, 19.682], [3.145, 8.087, 21.398], [1.396, 10.481, 23.415], [0.234, 6.896, 13.512], [8.4, 10.486, 23.416], [10.147, 5.56, 21.595], [6.647, 9.338, 22.987], [6.645, 10.814, 21.606], [1.398, 6.675, 21.878], [3.112, 6.733, 18.0], [8.4, 1.728, 19.792], [4.893, 10.485, 23.421], [1.417, 1.684, 19.719], [10.152, 8.088, 21.395], [3.147, 4.093, 22.996], [6.646, 4.096, 22.991], [8.394, 2.8, 23.367], [3.246, 3.065, 19.213], [10.145, 4.094, 22.994], [10.148, 10.814, 21.6], [8.376, 6.966, 19.806], [5.111, 10.837, 17.931], [1.999, 2.988, 16.119], [4.898, 2.798, 23.371], [5.086, 4.156, 18.964], [6.657, 8.127, 19.288], [1.396, 1.428, 21.894], [10.284, 2.982, 19.228], [1.451, 6.749, 16.141], [1.396, 8.039, 23.354], [10.059, 8.176, 19.308], [1.397, 5.238, 23.412], [1.414, 5.613, 18.028], [4.964, 6.962, 19.704], [6.726, 1.619, 17.847], [6.646, 5.561, 21.59], [8.399, 8.045, 23.349], [6.642, 2.84, 21.411], [3.148, 5.558, 21.598], [3.08, 8.262, 19.334], [8.397, 6.678, 21.876], [1.323, 9.462, 19.662], [4.898, 5.242, 23.412], [10.074, 1.481, 17.97], [3.146, 9.336, 22.986], [1.528, 4.237, 19.561], [8.417, 10.761, 18.195], [1.392, 2.795, 23.368], [6.893, 6.502, 17.877], [10.071, 9.5, 17.734], [4.879, 1.717, 19.712], [6.648, 8.091, 21.397], [8.355, 4.828, 16.178], [1.292, 6.919, 19.69], [1.113, 1.15, 15.846], [0.563, 3.744, 17.327], [3.711, 1.928, 14.533], [4.9, 8.044, 23.349], [8.394, 4.155, 18.867], [6.664, 2.946, 19.335], [3.146, 10.812, 21.602], [3.075, 4.302, 17.317], [6.76, 9.56, 17.788], [4.897, 6.677, 21.877], [1.254, 10.759, 18.117], [5.029, 2.162, 12.193], [4.822, 7.371, 16.251], [2.973, 1.695, 17.702], [5.744, 4.743, 15.949], [4.536, 10.353, 16.189], [4.362, 10.592, 14.407], [1.319, 4.268, 14.728], [3.016, 9.415, 14.521], [4.928, 5.774, 17.442], [10.479, 0.506, 14.663], [8.87, 0.776, 15.326], [2.595, 9.289, 17.549], [0.303, 8.619, 13.04], [8.398, 5.576, 17.77], [7.452, 1.24, 14.353], [9.946, 6.411, 17.917], [6.186, 10.6, 14.279], [1.278, 5.999, 14.577], [4.578, 6.478, 12.036], [6.967, 2.628, 15.261], [0.13, 9.268, 14.646], [4.742, 9.446, 19.312], [8.209, 4.848, 11.91], [2.918, 6.474, 14.042]]}, "run_times": ["melt and quench of 2 cells with the learned potential PET-MAD, 64 runs (168 atoms): 2,061 to 5,232 s each on 4 vCPUs (AMD EPYC, Intel Xeon).", "r²SCAN relaxation, 128 runs (168 atoms): 105 to 713 s each on 16 vCPUs (AMD EPYC, Intel Xeon).", "HSE06 single point, 3 runs (168 atoms): 410 to 518 s each on 16 vCPUs (AMD EPYC)."]}